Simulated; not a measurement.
{"formula": "Y3CuGeSe7", "space_group": "P6_3", "property": "point defect", "of": {"defect": "Ge vacancy"}, "method": {"name": "r²SCAN supercell at one k-point, searched from several starting structures in PBEsol, corrected for its size, and set against HSE06's band edges", "program": "VASP 6.6.1, with our DFT code for the band edges and the permittivity, and pydefect 0.10.1 for the correction"}, "notes": ["Charges from +2 to −4 were calculated, in a supercell of 48 atoms whose images lie 10.3 Å apart. There, at one mean-value k-point, away from Γ, VASP relaxed 44 defect structures with PBEsol, and then, with r²SCAN, the best at each charge that the defect held. A relaxation stops, often at its first step in the second functional, once it is predicted to gain under 4 meV more in the first or 8 meV in the second, and that gain is counted. One that runs out of steps may have up to 50 meV left. The size correction (after Kumagai and Oba) uses a static permittivity of 16.2 to 16.9 by axis.", "At a charge of −2 or above, the vacancy's holes can bond the anions around it in many ways. So further starting structures brought those anions together, or moved one towards the empty site. The most promising new structures, if any, were also relaxed in r²SCAN, and count where it finds them clearly lower. A still lower one isn't ruled out.", "The remaining notes are on the crystal's structure and ground state.", "r²SCAN puts Cu's and Ag's filled d levels too high, so such a compound's gap is typically 0.6 to 1.1 eV too narrow, and can close."], "caution": "Some of these results are doubtful; see the notes after them.", "structure": {"cell": {"a": 10.267, "c": 6.18}, "sites": [["Y", "6c", 0.1406, 0.3573, 0], ["Cu", "2a", 0, 0, 0.4282], ["Ge", "2b", "1/3", "2/3", 0.5832], ["Se", "2b", "1/3", "2/3", 0.2038], ["Se", "6c", 0.0938, 0.5724, 0.7456], ["Se", "6c", 0.1064, 0.2615, 0.4491]], "relaxed_in": "r²SCAN", "starting_structure": "a calculated one from the Materials Project"}, "values": {"host_band_gap_eV": 2.06, "stable_charges": [2, 1, -2, -4], "further_charges_may_be_stable": true, "transition_levels": [{"charges": "+2/+1", "above_valence_band_eV": 0.73, "below_conduction_band_eV": 1.33}, {"charges": "+1/-2", "above_valence_band_eV": null, "below_conduction_band_eV": null}, {"charges": "-2/-4", "above_valence_band_eV": 1.41, "below_conduction_band_eV": 0.66}], "formation_energy_with_fermi_level_at_valence_band_top_eV": {"+2": 1.61, "+1": 2.34, "0": 3.27, "-2": 5.13, "-3": 6.6, "-4": 7.94}, "formation_energy_with_fermi_level_in_mid_gap_eV": 3.07, "growth_for_these_energies": {"favours_the_defect": "most", "chemical_potentials_from_elements_at_0_K_eV": {"Ge": 0.0}, "in_equilibrium_with": ["the phases into which the crystal would decompose, in its place", "elemental Ge"]}, "unpaired_electrons": {"+2": 0, "+1": 1, "-2": 0, "-4": 0}, "capture_of_a_carrier": {"charge_before": 1, "captures": "electron", "zero_phonon_line_eV": 1.12, "relaxation_energy_eV": 0.43, "mean_phonon_energy_meV": 16, "huang_rhys_factor": 26.4, "classical_barrier_to_nonradiative_capture_eV": 0.28, "emission_peak_if_radiative_eV": 0.7, "emission_width_at_300_K_eV": 0.36}}, "ground_state": {"method": "r²SCAN", "program": "our DFT code", "energy_above_hull_meV_per_atom": 9, "magnetic_order": "none"}, "notes_on_the_results": {"notes": ["Aligned by the mean electrostatic potential, HSE06's valence-band top lies 0.40 eV below r²SCAN's, and its conduction-band bottom 0.17 eV above r²SCAN's, whose gap is 1.49 eV with the supercell's settings. Unless it is said below, a deep level stays put while those edges move, so its depth changes by that edge's shift.", "The level (−2/−4) takes more than one electron at once, but there the charge −3 lies 0.07 eV higher, so near that a negative U isn't shown. It isn't clear whether one of its orbitals shifts with a band edge from r²SCAN to HSE06, which leaves its donor level and its acceptor level unsettled.", "At a charge of −4, its 4 nearest Se (at first 2.36 Å away) move about 0.05 Å outwards. At a charge of −2, its 4 nearest Se (at first 2.36 Å away) move by up to 0.2 Å outwards and 0.6 Å inwards, and two Se have formed a bond of 2.41 Å. At a charge of +1, with one unpaired electron and 63% of the atoms' spin on three Se, one Se atom nearby moves 2.3 Å, into the empty site, and then has 3 Se at 2.45 to 2.55 Å. At a charge of +2, one Se atom nearby moves 2.2 Å, into the empty site, and then has 3 Se at 2.39 to 2.42 Å.", "These energies put the crystal 9 meV per atom above its competing phases of other formulas, which is within the functional's error, so it is taken as level with them, which narrows the chemical potentials' range or fixes them.", "At a charge of +1 the defect can capture an electron from the conduction-band bottom, which frees 1.12 eV. The atoms then move, by 5.4 amu^½ Å in mass-weighted distance, and give 0.43 eV to phonons, so the emission peaks at 0.70 eV. Of that relaxation, 0.09 eV is the correction for the cell's size, mostly for the ions' polarisation beyond it. The motion and its forces are only those within the cell. By the forces that set off that motion, the phonons' mean energy is 16 meV, and so the Huang–Rhys factor is 26. That makes the band 0.20 eV wide at half its height in the cold, and 0.36 eV at 300 K. The two states' parabolas cross 0.28 eV up, which is the classical barrier to capture without light. Any error in HSE06's gap passes into these energies. This capture is at the level (+1/0), 0.94 eV above the valence-band top and 1.12 eV below the conduction-band bottom. That isn't among the levels above, since the state at a charge of 0 misses being stable by 0.01 eV where it comes nearest. In that state, one Se atom nearby moves 1.9 Å, into the empty site, and then has 2 Se at 2.41 Å. Stiff modes rule the phonons' mean energy, so the Huang–Rhys factor is a lower bound. In our tests in GaN, this method's emission peaks were 0.15 to 0.9 eV too low.", "These numbers aren't settled, and are only for information. With the Fermi level at the valence-band top, the formation energy came out at 4.26 eV at a charge of −1. Counted from the valence-band top, the runs put the level (+1/−2) at 0.93 eV.", "With the Fermi level less than 0.08 eV below the conduction-band bottom its energy is below zero, so it would form until it had pushed the Fermi level back.", "The size correction reaches 2.3 eV, so the energy at a charge of −4 is less sure. At a charge of +1 and +2 it has in effect become Se on Ge's site beside a vacancy of Se. No barrier to that change was calculated, so a plain vacancy may persist, with other levels. Only the nearest neighbours are listed, so longer bonds may be left out."], "on_the_method": {"known_error": "This sort of defect wasn't checked systematically, but donors' levels deeper than 0.1 eV were 0.4 eV from measured ones on average, and anion vacancies' 0.6 eV; formation energies were 0.5 eV off for Schottky and Frenkel pairs, nearly all in halides, and a like calculation of neutral oxygen vacancies was 0.8 eV off."}}, "run_times": {"this_property": ["Our DFT code, r²SCAN single point (24 atoms, 36 k-points): 33 s on 4 vCPUs (AMD EPYC).", "Our DFT code, HSE06 single point with band energies (24 atoms, 45 k-points, bands at 2 k-points): 3.8 min on 32 vCPUs (AMD EPYC).", "Our DFT code, r²SCAN single point with band energies (24 atoms, 45 k-points, bands at 4 k-points): 33 s on 4 vCPUs (AMD EPYC).", "Our DFT code, r²SCAN DFPT Γ-point phonons, permittivity and Born charges with their ground state (24 atoms, 45 k-points, further k-points of its own for the field's response): 3.3 min on 16 vCPUs (AMD EPYC).", "pydefect, finite-size charge corrections, 46 runs: 2 to 3 s each on 4 vCPUs, summing to 98 s.", "Its runs, timed or not, include those on the perfect crystal, and any on an element, but not those behind its hull of competing phases."]}}